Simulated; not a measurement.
{"formula": "Yb2WO6", "space_group": "P2/c", "property": "magnetic ground state among collinear orders", "method": {"name": "r²SCAN", "program": "dft", "known_error": "On compounds of Ce, Yb and the actinides in our tests, it told rightly whether a magnet has a net moment or is an antiferromagnet in 29 of 41, and gave moments to 30 of 43 that have no magnetic order. Its competing phases and elements may have used any of our builds. Put on one zero, their energies agreed within 0.13 meV per atom in nine of ten, but about one magnetic run in fifty ended in another state."}, "notes": ["The moments are spins alone, and a site's is that within a sphere whose radius is about 0.4 of its atom's shortest bond.", "A label such as Yb1 counts that element's sites, in the structure's order.", "The values with spin–orbit coupling rest on a further run, with no atom moved and the spins started along c. All the others leave it out.", "r²SCAN binds trivalent Yb too weakly, by about 0.6 eV for each Yb atom beyond its usual error, and divalent YbCl₂ by 0.4, in our tests against measurement. It also puts Yb's filled 4f levels too high, which narrows the gap of a compound of divalent Yb or closes it.", "The ground state's band edges weren't searched for again with spin–orbit coupling, so its gap with that may be too wide. The ground state's two gaps alone don't show whether spin–orbit coupling has inverted the bands.", "Beside the open 4f shell of trivalent Ce, Eu or Yb, the gap in r²SCAN usually opens at the 4f levels, and was 4 to 8 times too narrow in our tests on five oxides.", "With spin–orbit coupling a gap in r²SCAN is usually too narrow, unless the bands are inverted, so it needn't be nearer the real one than the gap without."], "caution": "Some of these results are doubtful; see the notes after them.", "structure": {"cell": {"a": 7.527, "b": 5.268, "c": 11.254, "beta": 104.85}, "sites": [["Yb", "2e", 0, 0.1819, 0.25], ["Yb", "2f", 0.5, 0.2371, 0.25], ["Yb", "4g", 0.3019, 0.309, 0.9218], ["W", "4g", 0.2185, 0.2486, 0.6113], ["O", "4g", 0.0144, 0.1408, 0.8903], ["O", "4g", 0.132, 0.3526, 0.4495], ["O", "4g", 0.2121, 0.4856, 0.2292], ["O", "4g", 0.2827, 0.0338, 0.7711], ["O", "4g", 0.3548, 0.0196, 0.07], ["O", "4g", 0.4377, 0.4686, 0.6026]], "relaxed_in": "r²SCAN", "starting_structure": "a calculated one from the Materials Project"}, "values": {"magnetic_order": "ferromagnetic", "kind_of_order_is_decided_in_this_method": false, "net_moment_μB_per_formula_unit": 2.0, "magnetisation_T": 0.22, "site_moments_μB": {"Yb1": 0.93, "Yb2": 0.93, "Yb3": 0.93, "O4": 0.04, "O6": 0.04}, "with_spin_orbit": {"sizes_of_spin_moments_μB": {"Yb": 0.86}, "net_spin_moment_μB_per_formula_unit": 1.84}, "without_it_on_the_same_k_points": {"sizes_of_spin_moments_μB": {"Yb": 0.93}, "net_spin_moment_μB_per_formula_unit": 2.0}, "list_of_orders": [{"order": "spins opposed in none of the Yb2–Yb3 pairs at 3.63 Å, none of the Yb1–Yb3 pairs at 3.65 Å and all at 3.72 Å", "energy_meV_per_magnetic_atom": -0.2}, {"order": "spins opposed in none of the Yb2–Yb3 pairs at 3.63 Å, all of the Yb1–Yb3 pairs at 3.65 Å and none at 3.72 Å", "energy_meV_per_magnetic_atom": -0.2}, {"order": "spins opposed in half of the Yb2–Yb3 pairs at 3.63 Å, half of the Yb1–Yb3 pairs at 3.65 Å and half at 3.72 Å", "energy_meV_per_magnetic_atom": 0.0}, {"order": "parallel spins", "energy_meV_per_magnetic_atom": 0}, {"order": "spins opposed in all of the Yb2–Yb3 pairs at 3.63 Å, none of the Yb1–Yb3 pairs at 3.65 Å and none at 3.72 Å", "energy_meV_per_magnetic_atom": 0.2}]}, "ground_state": {"method": "r²SCAN", "program": "dft", "energy_above_hull_meV_per_atom": 0}, "notes_on_the_results": {"notes": ["By their coarse meshes of k-points, the list's energies can be several meV off.", "The lowest orders that were compared lie within 1 meV per magnetic atom of each other, so in this method the crystal would order only below about 10 K, if at all, unless other pairs of spins couple more strongly.", "Learned potentials relaxed some other structures of this formula and put them higher, and DFT didn't calculate them, so one may still be lower.", "The magnetic order is undecided, since the lowest states are too close to rank with confidence. One of them has opposed spins and no net moment, and the values are for another.", "No state is clearly lower than this one, of those found from 58 collinear starts. The list's distances and energies, per Yb, are from rougher runs with fewer k-points, on the structure relaxed from parallel spins. With the full k-points, and relaxed only where that promised a gain, the best other state lies 0.2 meV per Yb lower. That is so slight that parallel spins are shown by convention. The gap depends on the order: in r²SCAN and on the same k-points, another state, with opposed spins and no net moment, has a gap that is 0.06 eV wider. The list leaves out further states, from 0.0 up."]}}